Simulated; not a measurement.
{"formula": "Cr3Rh", "space_group": "Pm-3n", "property": "surface energy and work function", "of": {"face": "(1 1 0)", "terminations": ["half a plane of Rh, with Cr at 0.84 Å beneath it as cut", "half a plane of Rh, with Cr at 0.84 Å beneath it as cut"]}, "method": {"name": "r²SCAN on a slab", "program": "dft", "known_error": "In our r²SCAN tests on four faces of Fe and Ni, work functions were 0.25 to 1.0 eV too low, and Fe's mean surface energy matched measurement; other magnets' are untested."}, "notes": ["The slab was started in the crystal's magnetic order, and no other was tried at the face.", "The surface stress is rough: in our test on one face of a metal, it went from 0.8 to 1.9 N/m with the mesh and the thickness.", "The moments are sizes, for each element's outermost atoms, however deep those lie. Each is within a sphere whose radius is about 0.4 of its atom's shortest bond, so a change in that bond at the face changes the value by that alone.", "The cut leaves half of one plane on each side, and a face that ends in a whole plane can have very different values.", "The cut breaks 37.9 Cr–Rh (2.64 to 2.67 Å) and 31.6 Cr–Cr (2.37 to 2.92 Å) bonds per nm², for the two new faces together.", "The slab's two sides end in the same planes, but their atoms may lie differently, so its energy and stress are their means, and any pair of numbers has one for each.", "The slab is bare and stoichiometric. A learned potential (PET-OMat) chose its cut and starting positions, from which r²SCAN relaxed it, with its middle held. A reconstruction may have been missed, and no other thickness was tried.", "The remaining notes are on the crystal's structure and ground state.", "r²SCAN puts the magnetic metals Cr, Fe and Co too low in energy beside many of their compounds, so one that has been made can seem unstable, most of all where that element is among its competing phases.", "r²SCAN can give a metal moments that are too large, or that the real one lacks, and can choose the wrong order."], "caution": "The crystal's structure or ground state is in some doubt; see the notes after the results.", "structure": {"cell": {"a": 4.747}, "sites": [["Cr", "6c", 0.25, 0, 0.5], ["Rh", "2a", 0, 0, 0]], "relaxed_in": "r²SCAN", "starting_structure": "a calculated one from the Materials Project", "slab": {"atoms": 64, "thickness_A": 13.5, "surface_cell": {"a": 4.75, "b": 13.35, "gamma": 89.1}}}, "values": {"mean_surface_energy_J_per_m2": 2.24, "work_function_eV": [4.1, 4.09], "mean_tensile_surface_stress_averaged_over_directions_N_per_m": 0.7, "outer_atoms_move_out_from_slab_middle_A": [{"Rh": -0.13}, {"Rh": -0.1}], "moment_within_spheres_of_topmost_atoms_μB": [{"Cr": {"least": 3.1, "greatest": 3.56}}, {"Cr": 3.34}], "their_moment_within_spheres_in_the_crystal_μB": [{"Cr": 2.42}, {"Cr": 2.42}]}, "ground_state": {"method": "r²SCAN", "program": "dft", "energy_above_hull_meV_per_atom": 142, "magnetic_order": "antiferromagnetic"}, "notes_on_the_results": {"notes": ["Another cut of this face gives 2.25 J/m², as the mean of its two sides.", "Another cut of this face gives 2.23 J/m².", "The remaining notes are on the crystal's structure and ground state.", "In its magnetic order, a distortion strains the crystal by up to 1.1%, which is averaged out in the structure that is given."]}, "run_times": {"this_property": ["The learned potential PET-OMat, first guess at the structure, which DFT may not use (8 atoms): 7 s on 4 vCPUs (Intel Xeon).", "The learned potential PET-OMat, screening and relaxations of candidate slabs, 3 runs (at most 96 atoms): from 46 s (1 face) to 2.5 min (8 faces) on 16 vCPUs, summing to 4.6 min.", "r²SCAN relaxation in a fixed cell, 8 runs (spin-polarised, cell with vacuum): from 15 min (32 atoms, 48 k-points, 7 steps) to 4.1 h (64 atoms, 24 k-points, 7 steps) on 16 vCPUs, summing to 8.9 h.", "r²SCAN single point, 13 runs (spin-polarised): from 97 s (8 atoms, 1,944 k-points) to 61 min (16 atoms, 1,080 k-points) on 16 vCPUs, summing to 3.7 h.", "r²SCAN single point, 2 runs (64 atoms, spin-polarised, cell with vacuum): 21 min (60 k-points) and 28 min (45 k-points) on 32 vCPUs (AMD EPYC).", "Together these used 230 vCPU-hours.", "These runs were for 8 cuts of its faces together."]}}